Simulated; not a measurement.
{"title": "First ligand exchange, on hydroxylated hexagonal La₂O₃(0001), with 10.0 OH per nm²: HfCl₄ binds at O–H and loses Cl as HCl", "sort": "first ligand exchange", "process": "Steps of this sort occur in a precursor's half-cycle of atomic layer deposition. These molecules and this surface are one of many combinations that were calculated for comparison, and need not be a working process.", "equation": "O–H* + HfCl₄ → O–HfCl₃* + HCl", "notation": "A star marks what is bound to the surface.", "surface": "hydroxylated hexagonal La₂O₃(0001), with 10.0 OH per nm²", "molecules": ["HfCl₄, hafnium tetrachloride", "HCl, hydrogen chloride"], "series": [{"series": "on several surfaces: HfCl₄ binds at X–H and loses Cl as HCl", "what_changes": "the surface", "here": "hydroxylated hexagonal La₂O₃(0001), with 10.0 OH per nm²"}, {"series": "on hydroxylated hexagonal La₂O₃(0001), with 10.0 OH per nm²: MCl₄ binds at O–H and loses Cl as HCl", "what_changes": "the central atom M", "here": "Hf"}, {"series": "on hydroxylated hexagonal La₂O₃(0001), with 10.0 OH per nm²: HfL₄ binds at O–H and loses L as HL", "what_changes": "the ligand L", "here": "Cl"}], "method": {"slab": "The slab was cut from the bulk crystal, with 2 layers of five planes, of which the lowest is held. Water was split on it, at places that were sought with the learned potential PET-MAD and ranked in r²SCAN+rVV10. Its top layer is an oxyhydroxide, with one OH in twelve buried. Its back is bare and relaxed. The cell has r²SCAN+rVV10's own lattice constants. The ending has many forms. This is the lowest that a search found in this cell, and an adsorbate may bring about a lower one. For this record DFT relaxed all but the 45 held atoms of the slab's 108 (La₃₆H₁₂O₆₀), in a periodic cell of 11.79 by 11.79 Å at 120° (1.20 nm²) that is 30 Å high.", "dft": "Plane-wave PAW DFT in our DFT code, with a cutoff of 540 eV (around which the plane waves fade out), the Γ point alone, Gaussian smearing of 0.01 eV and a dipole correction. Each gas is one molecule in a box, at the same cutoff. Structures were converged on r²SCAN+rVV10's own forces, to 0.03 eV/Å unless a doubt says otherwise, by our optimiser, in which a learned potential only chooses the next point. Each energy is then a single point with a search for lower electronic states, magnetic ones included. The values in HSE06-D3(BJ), rev-vdW-DF2, RPBE and ωB97M-V are such single points on r²SCAN+rVV10's structures, and not those methods' own minima or saddles. RPBE has no dispersion term, so can put a state that dispersion binds, as it does a large adsorbed molecule, far too high.", "search": "Paths were searched with the potential PET-MAD (PET-MAD-S 1.6, learned from r²SCAN without spin), with D3(BJ) added. From 32 choices of reacting atoms it relaxed 200 poses with the bonds half made, tried to climb from 33 of them to saddles, and drove the bonds from 20 other starts, and found 11 paths, repeats included. The choices were of these sorts: at an OH bonded to two La, with that group's own hydrogen; at an OH bonded to three La, with that group's own hydrogen; at an OH bonded to three La, with the proton of a neighbour, an OH bonded to two La; at an OH bonded to two La, with the proton of a neighbour, an OH bonded to three La; at an OH bonded to three La, with that group's own hydrogen, from a start that also touches an OH bonded to three La. A second learned potential made 147 further searches for saddles and relaxed 200 poses of the adsorbed gas. 6 of the lowest paths were then tried in DFT. The record gives one that runs downhill from the gas if there is one, and otherwise the lowest, preferring those without side reactions. Each saddle has a negative curvature in DFT, and was followed down on both sides. A lower path, or another reaction altogether, may exist. Any barrier between the gas and the path's start wasn't searched for in DFT.", "zero_point_terms": "They are harmonic, from the vibrations of 14 atoms at and around the reacting bonds, with all the others held. Each is for r²SCAN+rVV10's own states, and needn't suit a method whose value is between others.", "warnings": "The optimiser's points go through the program's interface for dynamics, which can warn of a trajectory's energy whenever the search jumps to an unrelated structure. A real change of electronic state at a given structure shows against its single point, and is then listed as a doubt."}, "known_errors": ["This sort of step missed our check against measurements. Against 4 measured apparent activation energies, of silanes with silica's OH and of water with Al–CH₃, with zero-point terms added, r²SCAN+rVV10 was off by 0.27 eV on average (31% of their mean size), and too low in 2. On the same structures the error was 0.26 eV (30%) in HSE06-D3(BJ), 0.28 eV (33%) in rev-vdW-DF2, 0.48 eV (56%) in RPBE. Of 5 differences over 0.3 eV between those cases, r²SCAN+rVV10 had the right sign in 3, and was off by 0.45 eV (55%) on average. One reference was measured in supercritical CO₂, and one is our slope through two measured rates. No barrier of a metal precursor, or on a nitride, was checked. As a rough test of energies, one molecule's ligand exchanges in r²SCAN+rVV10 released this share of a whole cycle's measured heat, which includes the film's condensation: 72% for Al₂O₃.", "In 97 random steps of this kind, searched with one potential, a second search with twice the tries found a path more than 0.1 eV lower, or one with no barrier, in 16, where barriers averaged 0.9 eV. Three slower ones hadn't ended, and neither search can find a mechanism that wasn't among its routes.", "On our structures, mostly of non-metals, VASP's single points repeated 133 of r²SCAN+rVV10's barriers to 0.008 eV on average (1% of their mean size), and 159 reaction energies to 0.012 eV (1%). A finer k-mesh moved such values by under 0.01 eV on average (under 1%), and by 0.17 eV at most.", "Energies are electronic ones, extrapolated to no smearing, with no zero-point, thermal or entropy terms and no spin–orbit coupling. They hold for this slab and coverage, and the slab's size wasn't varied for this case."], "doubts": ["Some of these results are doubtful; see the notes after them."], "reacting_bonds": {"site_and_mechanism": "at an OH bonded to three La, with that group's own hydrogen", "bonds_to_form": ["H94–Cl111", "Hf109–O91"], "bonds_to_break": ["O91–H94"], "bonds_free_to_break_or_stay": ["Hf109–Cl111"]}, "outcome": "Two saddles were found on the path.", "values": [{"quantity": "barrier"}, {"quantity": "saddle's energy from the gas"}, {"quantity": "reverse barrier, out of an earlier well"}, {"quantity": "adsorption energy", "definition": "The energy of the adsorbed complex less that of the reactants apart. It's negative where the gas binds. The value includes a change of the surface's own, in which La75–O91 and O87–H108 parted. Only places near the reacting sites were searched.", "eV": {"r²SCAN+rVV10": -3.93, "HSE06-D3(BJ)": -4.27, "rev-vdW-DF2": -3.45, "RPBE": -1.84, "ωB97M-V": -4.02}, "agreement": "The slab's 4 methods with dispersion agree on the sign, and span 0.82 eV, or 21% of r²SCAN+rVV10's value. RPBE, without dispersion, has the same sign as r²SCAN+rVV10.", "zero_point_term_to_add_eV": {"r²SCAN+rVV10": 0.09}}, {"quantity": "reaction energy", "definition": "The energy of the products apart less that of the reactants apart. It's negative where the step releases energy. The surface after was relaxed from this path's end, and may not be in its lowest form.", "eV": {"r²SCAN+rVV10": -2.16, "HSE06-D3(BJ)": -2.46, "rev-vdW-DF2": -1.83, "RPBE": -0.83, "ωB97M-V": -2.28}, "agreement": "The slab's 4 methods with dispersion agree on the sign, and span 0.63 eV, or 29% of r²SCAN+rVV10's value. RPBE, without dispersion, has the same sign as r²SCAN+rVV10.", "zero_point_term_to_add_eV": {"r²SCAN+rVV10": -0.07}}, {"quantity": "reaction energy to the lowest product found", "definition": "The same equation's energy, to the lowest product of a separate search over sites and conformers, which a learned potential proposed and DFT relaxed. No path to that product was calculated. This case's series take this value. Its route or site, before it relaxed: at an OH bonded to three La, with that group's own hydrogen, from a start that also touches an OH bonded to three La.", "eV": {"r²SCAN+rVV10": -2.81, "HSE06-D3(BJ)": -3.1, "rev-vdW-DF2": -2.46, "RPBE": -1.34, "ωB97M-V": -2.92}, "agreement": "The slab's 4 methods with dispersion agree on the sign, and span 0.64 eV, or 23% of r²SCAN+rVV10's value. RPBE, without dispersion, has the same sign as r²SCAN+rVV10."}, {"quantity": "reaction energy before anything leaves", "definition": "The energy of the path's end less that of the reactants apart.", "eV": {"r²SCAN+rVV10": -2.95, "HSE06-D3(BJ)": -3.25, "rev-vdW-DF2": -2.52, "RPBE": -1.0, "ωB97M-V": -3.0}, "agreement": "The slab's 4 methods with dispersion agree on the sign, and span 0.73 eV, or 25% of r²SCAN+rVV10's value. RPBE, without dispersion, has the same sign as r²SCAN+rVV10.", "zero_point_term_to_add_eV": {"r²SCAN+rVV10": -0.03}}, {"quantity": "desorption energy of what leaves", "definition": "The energy of the products apart less that of the path's end. It includes the surface's relaxation afterwards, and no barrier to it was searched for.", "eV": {"r²SCAN+rVV10": 0.79, "HSE06-D3(BJ)": 0.79, "rev-vdW-DF2": 0.69, "RPBE": 0.17, "ωB97M-V": 0.71}, "agreement": "The slab's 4 methods with dispersion agree on the sign, and span 0.10 eV, or 13% of r²SCAN+rVV10's value. RPBE, without dispersion, has the same sign as r²SCAN+rVV10.", "zero_point_term_to_add_eV": {"r²SCAN+rVV10": -0.04}}], "notes": ["Where two minima follow each other on the path, the saddle between them wasn't located. They can differ in conformation or in bonding.", "The first search's path had its top at -1.96 eV from the reactants apart in r²SCAN+rVV10, and a saddle at which none of the step's bonds was clearly changing. So the search was repeated from another seed. That gave a path whose saddles and end reach -1.96 eV, and whose last energy, with any further reactions, is -2.16 eV. It was less sound or not clearly better, so this record gives the first. The first's last energy is -2.16 eV."], "states": {"about": "All of these are r²SCAN+rVV10's, unless a key names another method. An atom's number is its place in the cell, and a bonded neighbour is any atom within about 1.3 times the sum of the covalent radii, which at a saddle can be a mere contact. Energies count from the surface before the step, with any arriving gas far away. An imaginary wavenumber is from DFT's curvature along a direction that the optimiser's model gave, so its size is a lower limit. Stiff vibrations are the harmonic ones above 1300 cm⁻¹, of the atoms around the reacting bonds alone. A slab's gap and edges are those of the whole thin slab at its k-points, surface states and underside included, so they aren't the material's own. Where a molecule has no bound empty level, its LUMO is a state of its box. The dipole is the whole cell's, and is positive where its positive end is on top.", "in_order": [{"state": "the surface before the step", "is": "a minimum", "lengths_Å": {"O91–H94": 0.96}, "stiff_vibrations_per_cm": [3016, 3822, 3846], "bonded_neighbours_Å": {"O91": "H94 0.96, La76 2.47, La79 2.61, La75 2.83", "H94": "O91 0.96"}, "bader_charges_e": {"O91": -1.31, "H94": 0.54}, "gap_eV": {"r²SCAN+rVV10": 3.76, "HSE06-D3(BJ)": 4.39}, "band_edges_from_the_vacuum_eV": {"r²SCAN+rVV10": {"highest_filled": -4.61, "lowest_empty": -0.85}, "HSE06-D3(BJ)": {"highest_filled": -5.22, "lowest_empty": -0.83}}, "dipole_e_Å": 0.69}, {"state": "the arriving gas", "is": "a molecule of HfCl₄", "lengths_Å": {"Hf109–Cl111": 2.3}, "bonded_neighbours_Å": {"Hf109": "Cl111 2.30, Cl110 2.30, Cl112 2.30, Cl113 2.30", "Cl111": "Hf109 2.30"}, "bader_charges_e": {"Hf109": 2.39, "Cl111": -0.6}, "homo_lumo_gap_eV": {"r²SCAN+rVV10": 5.88, "HSE06-D3(BJ)": 6.82}}, {"state": "the adsorbed complex", "is": "a minimum off the path, the lowest that was found with the gas whole, which may lie at another site", "energy_eV": -3.93, "lengths_Å": {"Hf109–Cl111": 2.56, "Hf109–O87": 1.97, "Hf109–O91": 2.14}, "stiff_vibrations_per_cm": [2884, 3539, 3702], "bonded_neighbours_Å": {"O87": "Hf109 1.97, La75 2.51, La78 2.59, La79 2.70", "O91": "H94 0.97, Hf109 2.14, La79 2.52, La76 2.66", "Hf109": "O87 1.97, O91 2.14, Cl112 2.43, Cl110 2.45, Cl113 2.50, Cl111 2.56", "Cl111": "Hf109 2.56, La79 3.22"}, "bader_charges_e": {"O87": -1.34, "O91": -1.32, "Hf109": 2.56, "Cl111": -0.74, "sum over the atoms from the gas": -0.33}, "gap_eV": {"r²SCAN+rVV10": 4.11, "HSE06-D3(BJ)": 5.16}, "dipole_e_Å": -0.68, "other_bonds_since_the_reactants": "La75–Cl113, La79–Cl111, O87–Hf109 and O101–H108 formed, and La75–O91 and O87–H108 parted"}, {"state": "the path's start", "is": "a minimum", "energy_eV": -2.98, "lengths_Å": {"H94–Cl111": 3.28, "Hf109–O91": 2.15, "O91–H94": 0.97, "Hf109–Cl111": 2.56}}, {"state": "saddle 1", "is": "a saddle", "energy_eV": -1.96, "lengths_Å": {"H94–Cl111": 2.53, "Hf109–O91": 2.04, "O91–H94": 0.97, "Hf109–Cl111": 2.46}, "angles_deg": {"O91–H94–Cl111": 111, "Hf109–Cl111–H94": 60, "H94–O91–Hf109": 106, "Cl111–Hf109–O91": 84}, "imaginary_wavenumber_per_cm": 22, "stiff_vibrations_per_cm": [2973, 3616, 3651], "bonded_neighbours_Å": {"O91": "H94 0.97, Hf109 2.04, La76 2.79, La79 2.81", "H94": "O91 0.97", "Hf109": "O91 2.04, Cl113 2.32, Cl112 2.38, Cl110 2.44, Cl111 2.46", "Cl111": "Hf109 2.46"}, "bader_charges_e": {"O91": -1.29, "H94": 0.59, "Hf109": 2.51, "Cl111": -0.7}, "gap_eV": {"r²SCAN+rVV10": 3.53, "HSE06-D3(BJ)": 4.53}, "dipole_e_Å": -0.45, "other_bonds_since_the_reactants": "La75–O91 parted"}, {"state": "intermediate 1", "is": "a minimum", "energy_eV": -3.58, "lengths_Å": {"H94–Cl111": 4.37, "Hf109–O91": 1.85, "O91–H94": 2.73, "Hf109–Cl111": 2.54}, "other_bonds_since_the_reactants": "La75–Cl111, La81–Cl111, O87–H94 and O101–H108 formed, and O87–H108 parted"}, {"state": "intermediate 2", "is": "a minimum", "energy_eV": -3.88, "lengths_Å": {"H94–Cl111": 2.18, "Hf109–O91": 2.1, "O91–H94": 0.98, "Hf109–Cl111": 4.72}, "stiff_vibrations_per_cm": [3090, 3436, 3774], "bonded_neighbours_Å": {"O91": "H94 0.98, Hf109 2.10, La76 2.54, La79 2.61", "H94": "O91 0.98", "Cl111": "La75 2.93, La81 3.48"}, "bader_charges_e": {"O91": -1.34, "H94": 0.61, "Hf109": 2.62, "Cl111": -0.78}, "gap_eV": {"r²SCAN+rVV10": 4.14, "HSE06-D3(BJ)": 5.17}, "dipole_e_Å": -0.94}, {"state": "saddle 2", "is": "a saddle", "energy_eV": -2.85, "lengths_Å": {"H94–Cl111": 1.31, "Hf109–O91": 1.93, "O91–H94": 2.2, "Hf109–Cl111": 4.36}, "angles_deg": {"O91–H94–Cl111": 131, "Hf109–Cl111–H94": 9, "H94–O91–Hf109": 96, "Cl111–Hf109–O91": 43}, "imaginary_wavenumber_per_cm": 306, "stiff_vibrations_per_cm": [2617, 3065, 3734], "bonded_neighbours_Å": {"O91": "Hf109 1.93, La76 2.40, La79 2.47", "H94": "Cl111 1.31", "Cl111": "H94 1.31, La75 3.23"}, "bader_charges_e": {"O91": -1.3, "H94": 0.38, "Hf109": 2.58, "Cl111": -0.4}, "gap_eV": {"r²SCAN+rVV10": 4.2, "HSE06-D3(BJ)": 5.22}, "dipole_e_Å": -0.86}, {"state": "the path's end", "is": "a minimum", "energy_eV": -2.95, "lengths_Å": {"H94–Cl111": 1.36, "Hf109–O91": 1.93, "O91–H94": 2.99, "Hf109–Cl111": 4.41}, "stiff_vibrations_per_cm": [2026, 3094, 3648], "bonded_neighbours_Å": {"O91": "Hf109 1.93, La76 2.43, La79 2.52, La75 2.91", "H94": "Cl111 1.36", "Cl111": "H94 1.36, La75 3.28"}, "bader_charges_e": {"O91": -1.3, "H94": 0.39, "Hf109": 2.59, "Cl111": -0.47}, "gap_eV": {"r²SCAN+rVV10": 4.13, "HSE06-D3(BJ)": 5.09}, "dipole_e_Å": -0.75}, {"state": "the surface after the step", "is": "a minimum", "lengths_Å": {"Hf109–O91": 1.93}, "stiff_vibrations_per_cm": [3081, 3640], "bonded_neighbours_Å": {"O91": "Hf109 1.93, La76 2.43, La79 2.53, La75 2.87"}, "bader_charges_e": {"O91": -1.31, "Hf109": 2.58}, "gap_eV": {"r²SCAN+rVV10": 4.11, "HSE06-D3(BJ)": 5.07}, "band_edges_from_the_vacuum_eV": {"r²SCAN+rVV10": {"highest_filled": -6.77, "lowest_empty": -2.66}, "HSE06-D3(BJ)": {"highest_filled": -7.42, "lowest_empty": -2.35}}, "dipole_e_Å": -0.83}, {"state": "the leaving gas", "is": "a molecule of HCl", "lengths_Å": {"H94–Cl111": 1.28}, "stiff_vibrations_per_cm": [2972], "bonded_neighbours_Å": {"H94": "Cl111 1.28", "Cl111": "H94 1.28"}, "bader_charges_e": {"H94": 0.29, "Cl111": -0.29}, "homo_lumo_gap_eV": {"r²SCAN+rVV10": 7.77, "HSE06-D3(BJ)": 8.29}}]}, "structures": {"about": "Positions in Å of the reacting groups and the atoms that hold them, with the vacuum along +z. The slab is periodic in its plane, so two bonded atoms may be printed a cell apart. The minima and saddles are r²SCAN+rVV10's."}, "notes_on_the_results": {"doubts": ["The path's start lies 0.95 eV above the adsorbed complex. No path up to it was converged, so a higher saddle may lie there. Or a much easier way may start from that complex.", "By the adsorbed complex, O87–H108 parted too. The equation doesn't show that, and the energies include it.", "By intermediate 1, O87–H94 formed too. The equation doesn't show that, and the energies include it.", "At saddle 1 none of the step's own bonds is clearly forming or breaking: each is either well beyond a bond's length or little changed by the unstable mode, in which Cl111 moves most. So it's either a very loose saddle or that of another motion on the way, such as a group's turning. Values that rest on it are this path's, and a better path may lie lower."]}, "run_times": ["search for the step's paths with the learned potential PET-MAD and D3(BJ), 2 runs (113 atoms): 4,510 to 5,637 s each on 16 vCPUs (AMD EPYC).", "first guesses at the step's saddles with the learned potential PET-MAD and D3(BJ), 2 runs (113 atoms): 444 to 500 s each on 16 vCPUs (AMD EPYC).", "searches for saddles and their ends with a learned potential, and not DFT, 6 runs (113 atoms): 31 to 340 s each on one shared H100.", "turning groups about their bonds, with no energies, 2 runs: 2 s each on 4 vCPUs (Intel Xeon).", "relaxations with a learned potential, and not DFT, 3 runs (111 to 113 atoms): 35 to 50 s each on one shared H100.", "checks of the proposed structures with the learned potential PET-MAD and D3(BJ), 3 runs (113 atoms): 98 to 602 s each on 8 vCPUs (AMD EPYC, Intel Xeon).", "r²SCAN+rVV10 relaxation in our DFT code, with the learned potential PET-MAD choosing the steps, 14 runs (108 to 113 atoms): 45 to 144 s each on 16 vCPUs (AMD EPYC, Intel Xeon).", "r²SCAN+rVV10 single point in our DFT code, with a search for lower electronic states, 26 runs (108 to 113 atoms): 65 to 218 s each on 16 vCPUs (AMD EPYC, Intel Xeon).", "r²SCAN+rVV10 relaxation of a molecule in our DFT code, with the learned potential PET-MAD choosing the steps, 3 runs (2 to 5 atoms): 14 to 40 s each on 8 vCPUs (AMD EPYC, Intel Xeon).", "r²SCAN+rVV10 single point of a molecule in our DFT code, with a search for lower electronic states, 3 runs (2 to 5 atoms): 15 to 43 s each on 8 vCPUs (AMD EPYC, Intel Xeon).", "r²SCAN+rVV10 search for saddles and their ends in our DFT code, with the learned potential PET-MAD choosing the steps, 2 runs (113 atoms): 1,678 to 2,448 s each on 16 vCPUs (AMD EPYC).", "search for the lowest product with the learned potential PET-MAD and D3(BJ) (113 atoms): 424 s on 16 vCPUs (Intel Xeon).", "relaxations with the learned potential PET-MAD and D3(BJ) (111 atoms): 113 s on 16 vCPUs (Intel Xeon).", "rev-vdW-DF2 single point in our DFT code, with a search for lower electronic states, 4 runs (108 to 113 atoms): 65 to 127 s each on 16 vCPUs (AMD EPYC, Intel Xeon).", "RPBE single point in our DFT code, with a search for lower electronic states, 4 runs (108 to 113 atoms): 47 to 87 s each on 16 vCPUs (AMD EPYC).", "HSE06-D3(BJ) single point in our DFT code, with a search for lower electronic states, 3 runs (108 to 113 atoms): 14 to 20 s each on one H200.", "ωB97M-V single point in our DFT code, with a search for lower electronic states, 3 runs (108 to 113 atoms): 30 to 35 s each on one H200.", "rev-vdW-DF2 single point of a molecule in our DFT code, with a search for lower electronic states, 3 runs (2 to 5 atoms): 22 to 23 s each on 8 vCPUs (AMD EPYC, Intel Xeon).", "RPBE single point of a molecule in our DFT code, with a search for lower electronic states, 3 runs (2 to 5 atoms): 8 to 13 s each on 8 vCPUs (AMD EPYC, Intel Xeon).", "HSE06-D3(BJ) single point of a molecule in our DFT code, with a search for lower electronic states, 3 runs (2 to 5 atoms): 14 to 24 s each on 8 vCPUs (AMD EPYC).", "ωB97M-V single point of a molecule in our DFT code, with a search for lower electronic states, 3 runs (2 to 5 atoms): 28 to 59 s each on 8 vCPUs (AMD EPYC, Intel Xeon).", "rev-vdW-DF2 single points on 5 structures in our DFT code, with a search for lower electronic states, 2 runs (113 atoms): 273 to 429 s each on 16 vCPUs (AMD EPYC, Intel Xeon).", "RPBE single points on 5 structures in our DFT code, with a search for lower electronic states, 2 runs (113 atoms): 242 to 331 s each on 16 vCPUs (AMD EPYC).", "HSE06-D3(BJ) single points on 5 structures in our DFT code, with a search for lower electronic states, 2 runs (113 atoms): 79 to 86 s each on one H200.", "ωB97M-V single points on 5 structures in our DFT code, with a search for lower electronic states, 2 runs (113 atoms): 162 s each on one H200.", "r²SCAN+rVV10 force constants by finite differences in our DFT code, 12 runs (108 to 113 atoms): 464 to 1,470 s each on 16 vCPUs (AMD EPYC, Intel Xeon).", "r²SCAN+rVV10 force constants by finite differences in our DFT code, 3 runs (2 to 5 atoms): 45 to 82 s each on 8 vCPUs (AMD EPYC, Intel Xeon).", "HSE06-D3(BJ) single point in our DFT code, with a search for lower electronic states (113 atoms): 373 s on 16 vCPUs (AMD EPYC).", "ωB97M-V single point in our DFT code, with a search for lower electronic states (113 atoms): 1,067 s on 16 vCPUs (AMD EPYC)."]}